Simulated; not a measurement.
{"formula": "AgZn2AlS4", "space_group": "I-42m", "property": "point defect", "of": {"defect": "interstitial H"}, "method": {"name": "HSE06 supercell at one k-point, with the atoms held where r²SCAN left them after a search in PBEsol, and corrected for its size", "program": "VASP 6.6.1, with our DFT code for the band gap and the permittivities, and pydefect 0.10.1 for the correction", "known_error": "Hydrogen's levels were 0.09 eV from measured ones on average in eight semiconductors, though in wide gaps it came out deep where a shallow state is also seen."}, "notes": ["Charges from +1 to −1 were calculated, in a supercell of 48 atoms whose images lie 10.2 Å apart. There, at one mean-value k-point, away from Γ, VASP relaxed eleven defect structures with PBEsol, and then, with r²SCAN, the best at each charge that the defect held. A relaxation stops, often at its first step in the second functional, once it is predicted to gain under 4 meV more in the first or 8 meV in the second, and that gain is counted. One that runs out of steps may have up to 50 meV left. The size correction (after Kumagai and Oba) uses a static permittivity of 8.1 to 8.3 by axis.", "Only its likeliest places were calculated, so a lower one may have been missed. Only the nearest neighbours are listed, so longer bonds may be left out.", "The remaining notes are on the crystal's structure and ground state.", "r²SCAN puts Cu's and Ag's filled d levels too high, so such a compound's gap is typically 0.6 to 1.1 eV too narrow, and can close."], "caution": "Some of these results are doubtful; see the notes after them.", "values": {"host_band_gap_eV": 3.09, "stable_charges": [1, -1], "transition_levels": [{"charges": "+1/-1", "above_valence_band_eV": 2.11, "below_conduction_band_eV": 0.98}]}, "structure": {"cell": {"a": 5.538, "c": 10.63}, "sites": [["Ag", "2a", 0, 0, 0], ["Zn", "4d", 0, 0.5, 0.25], ["Al", "2b", 0, 0, 0.5], ["S", "8i", 0.2292, 0.2292, 0.3711]], "relaxed_in": "r²SCAN", "starting_structure": "a calculated one from the Alexandria database"}, "ground_state": {"method": "r²SCAN", "program": "our DFT code", "energy_above_hull_meV_per_atom": 13, "magnetic_order": "none"}, "notes_on_the_results": {"notes": ["VASP then ran HSE06 on three of the defect's structures and on the perfect cell, with the atoms held. Those are the states that were stable in r²SCAN or might become so, and the hybrid hasn't tested any other charge. The valence-band top is the perfect cell's highest level, moved by r²SCAN's step from its k-point to the true top, and the gap of 3.1 eV is HSE06's by our DFT code.", "As the Fermi level rises through the gap, the defect's charge goes from +1 to −1. (+1/−1) lies 2.11 eV above the valence-band top and 0.98 eV below the conduction-band bottom. It takes more than one electron at once (negative U), and there the charge 0 lies 0.54 eV higher.", "Counting from the valence-band top, the study from r²SCAN's energies, in the same gap, has (+1/−1) at 2.03 eV.", "At a charge of +1, it has 1 S at 1.40 Å, and one Ag atom has moved 0.7 Å away from it. At a charge of −1, it has 1 Al at 1.68 Å and 1 Zn at 1.88 Å.", "HSE06 often makes so wide a gap too narrow, by a few tenths of an eV or, in the widest, by over 2 eV, so levels may lie further from one edge or both than is given, and one just inside the true gap may be missed."]}, "run_times": {"this_property": ["Our DFT code, r²SCAN single point (8 atoms, 75 k-points): 6 s on 4 vCPUs (AMD EPYC).", "Our DFT code, HSE06 single point with band energies (8 atoms, 75 k-points, bands at 3 k-points): 30 s on 16 vCPUs (AMD EPYC).", "Our DFT code, r²SCAN single point with band energies (8 atoms, 147 k-points, bands at 4 k-points): 8 s on 4 vCPUs (AMD EPYC).", "Our DFT code, r²SCAN DFPT Γ-point phonons, permittivity and Born charges with their ground state (8 atoms, 5×5×5 k-mesh, further k-points of its own for the field's response): 22 s on 16 vCPUs (AMD EPYC).", "pydefect, finite-size charge corrections, 13 runs: 2 to 3 s each on 4 vCPUs (AMD EPYC), summing to 37 s.", "Its runs, timed or not, include those on the perfect crystal, and the semilocal search for the defect's structures."]}}